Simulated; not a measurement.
{"formula": "ScZrPd14", "space_group": "P4/mmm", "property": "optical response and colour of a metal", "method": {"name": "r²SCAN", "program": "dft", "known_error": "In our tests on 21 metals, its reflectance near 633 nm missed the measured one by 4 percentage points in the median, but by 19 to 28 in copper, TiN and AuAl₂, and in an earlier test by 38 in VN."}, "notes": ["The spectrum is that of independent particles, without local fields or spin–orbit coupling. The free electrons' damping isn't calculated, but taken as 0.1 eV. The transitions between bands are smeared by 0.1 eV, and their lifetimes, which would smooth peaks and dips, are left out.", "A reflectance is a flat surface's at normal incidence, and the colour is that of its mirror reflection in daylight. They and ε are means over polarisations. The film is free-standing and has that mean ε, and the sunlight is AM1.5G. The sphere is far smaller than the wavelength, and a value for a range is a mean over photon energy. The dip is the lowest clear local minimum from 390 to 750 nm, and its place is only rough.", "The lowest plasmon is taken as the first energy at which ε₁ rises through zero with an ε₂ under 2, or under 5 if that zero is sharp. The strongest peak of energy loss can lie far higher. Over 8 eV ε₁ often grazes zero, so the plasmon can be many eV wide, and another zero could have counted. Its energy hasn't been tested against measurement."], "structure": {"cell": {"a": 5.59, "c": 7.898}, "sites": [["Sc", "1a", 0, 0, 0], ["Zr", "1c", 0.5, 0.5, 0], ["Pd", "1b", 0, 0, 0.5], ["Pd", "1d", 0.5, 0.5, 0.5], ["Pd", "2e", 0, 0.5, 0.5], ["Pd", "2f", 0, 0.5, 0], ["Pd", "8r", 0.2503, 0.2503, 0.2496]], "relaxed_in": "r²SCAN", "starting_structure": "a calculated one from the Alexandria database"}, "values": {"unscreened_plasma_energy_of_free_electrons_eV": 3.92, "least_unscreened_plasma_energy_over_polarisations_eV": 3.6, "polarisation_of_plasmon_and_onset": "across c", "lowest_plasmon_eV": 8.54, "interband_onset_eV": null, "reflectance_percent": {"450 nm": 58, "550 nm": 59, "633 nm": 54, "650 nm": 53}, "permittivity_at_633_nm": {"ε1": 3.7, "ε2": 23}, "dip_in_reflectance": {"wavelength_nm": 660, "reflectance_percent": 53}, "interband_ε2": {"0.5 eV": 93, "0.75 eV": 54, "1 eV": 40, "1.25 eV": 28, "1.5 eV": 20, "2 eV": 24, "3 eV": 15, "5 eV": 6.4}, "colour_CIELAB": {"L*": 81, "a*": -4, "b*": -1, "C*": 4}, "sunlight_absorbed_by_an_opaque_piece_percent": 37, "daylight_through_a_10_nm_film_percent": 17, "width_of_hyperbolic_range_eV": 0.0, "absorption_of_a_small_sphere_in_water_um2_per_um3": {"400 to 700 nm": 13, "700 to 1350 nm": 5.4}, "mean_interband_ε2_from_800_to_2500_nm": 43}, "ground_state": {"method": "r²SCAN", "program": "dft", "energy_above_hull_meV_per_atom": 29, "magnetic_order": "none"}, "notes_on_the_results": {"notes": ["The free electrons' plasma energy is 3.92 eV (4.1 across c and 3.6 along c). The plasmon is given for light polarised across c, where the crystal conducts best. That polarisation's ε₁ first rises through zero at 1.85 eV, but with an ε₂ of 20 that is too damped to count as a plasmon. The lowest zero that is sharp, or has little loss, is the plasmon at 8.54 eV.", "Up to 8 eV, the mean ε₂ of the transitions between bands has a local peak of 26 at 2.2 eV. For light polarised across c, the ε₂ of the transitions between bands is already over 1 at 0.3 eV, the lowest energy that is looked at, so no onset is given. A clear window, in which it stays under 1 just above the plasmon, is looked for only where the plasmon lies under 5 eV.", "The absorption of a small sphere of it in water has no strong, clear peak between 0.5 and 5 eV, but rises to 81 μm² per μm³ by 5 eV. The sphere's plasmon needs ε₁ near −3.5 and a small ε₂.", "From 1.51 eV to 1.84 eV, ε₁ is negative for one polarisation and positive for another, and that is the widest of several such stretches. But to count as hyperbolic it has to be larger in size than ε₂ in both, and no such range is 0.05 eV wide. Within that stretch it comes nearest at 1.66 eV, where ε is −2.3 + 19i across c and 3.0 + 23i along c."]}, "run_times": {"this_property": ["r²SCAN single point with independent-particle optics (16 atoms, 256 k-points, 295 bands, k·p interpolation between the k-points): 8.6 min on 4 vCPUs (Intel Xeon)."]}}